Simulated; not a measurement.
{"formula": "PbB4O7", "space_group": "Pmn2_1", "property": "relaxed structure and ground state", "method": {"name": "rVV10", "program": "VASP 6.6.1", "in_general": "The crystal is relaxed with density functional theory in VASP, a plane-wave PAW code, using rVV10, a nonlocal van der Waals functional, with spin. DFT starts from a learned potential's guess (PET-MAD or PET-OMat) where that lies near the starting structure, and from the starting structure too where the guess goes far. A few collinear magnetic orders are tried wherever a moment survives, and the relaxation keeps the starting symmetry unless such an order lowers it. All this is at 0 K, for perfectly ordered crystals, without zero-point energy, spin–orbit coupling or a Hubbard U. VASP gives the energies, forces and stresses, and our own optimiser moves the atoms and the cell, with the stress corrected for the finite cutoff.", "caveats": ["Spin–orbit coupling, which is left out, may narrow this gap. In our tests on 186 insulators with lead, pooled over methods from PBE and r²SCAN to hybrids and G₀W₀, it took 0.3 eV off the gap in the median, and up to 1.4."]}, "structure": {"cell": {"a": 10.945, "b": 4.504, "c": 4.297}, "sites": [["Pb", "2a", 0, 0.1989, 0], ["B", "4b", 0.1219, 0.6736, 0.5002], ["B", "4b", 0.2486, 0.8224, 0.9719], ["O", "2a", 0, 0.764, 0.3934], ["O", "4b", 0.1367, 0.7297, 0.832], ["O", "4b", 0.1441, 0.3603, 0.4273], ["O", "4b", 0.2197, 0.8715, 0.3273]], "relaxed_in": "rVV10", "starting_structure": "a measured one from the Crystallography Open Database", "before_relaxation": {"space_group": "Pmn2_1", "cell": {"a": 10.86, "b": 4.463, "c": 4.251}, "sites": [["Pb", "2a", 0, 0.1984, 0], ["B", "4b", 0.1224, 0.675, 0.4932], ["B", "4b", 0.2479, 0.82, 0.9652], ["O", "2a", 0, 0.765, 0.3842], ["O", "4b", 0.1361, 0.73, 0.8252], ["O", "4b", 0.1448, 0.362, 0.4182], ["O", "4b", 0.2195, 0.872, 0.3182]]}}, "values": {"volume_Å3_per_atom": 8.83, "density_g_per_cm3": 5.68, "formation_energy_eV_per_atom": -2.363, "band_gap_eV": 4.11, "least_direct_gap_eV": 4.76, "magnetic_order": "none"}, "measured": ["Measured at 293 K: a = 10.860 Å, b = 4.463 Å and c = 4.251 Å (Corker and Glazer, Acta Crystallographica B, 1996; COD 2101476). The relaxed volume is 2.8% larger. In the measured cell, the relaxed fractional coordinates put every atom within 0.04 Å of its measured place."], "notes_on_the_results": {"notes": ["Relaxed PbB₄O₇: space group Pmn2_1, 24 atoms in the primitive cell, 8.83 Å³ per atom, 5.68 g/cm³", "Neighbours: Pb has 10 O at 2.53 to 3.06 Å [4 more O at 3.15 to 3.17 Å]. B1 and B2 have 4 O at 1.43 to 1.58 Å. O1 has 2 B at 1.47 Å (131° apart) and 1 Pb at 2.59 Å. O2 has 2 B at 1.43 and 1.46 Å (124° apart) and 2 Pb at 2.69 and 2.91 Å. O3 has 2 B at 1.45 and 1.47 Å (131° apart) and 2 Pb at 2.53 and 3.01 Å. O4 has 3 B (1 at 1.55 and 2 at 1.58 Å). The shortest Pb–B distance is 3.21 Å.", "Formation energy: −2.363 eV per atom, from fcc Pb (space group Fm-3m), α-rhombohedral B (space group R-3m) and O₂ molecules.", "Magnetism: no moments survive from a start with parallel spins.", "Band gap (rVV10): 4.11 eV, indirect, from the zone-boundary point k = (0, 0.5, 0) to Γ. The least direct gap is 4.76 eV, at Γ. Spin–orbit coupling, which is left out, may narrow this gap. In our tests on 186 insulators with lead, pooled over methods from PBE and r²SCAN to hybrids and G₀W₀, it took 0.3 eV off the gap in the median, and up to 1.4. Here k is in the reciprocal axes of the conventional cell."]}, "run_times": {"this_calculation": ["VASP, rVV10 single point, 2 runs (24 atoms): 76 s (24 k-points, spin-polarised, light settings) and 82 s (100 k-points) on 32 vCPUs (AMD EPYC).", "The learned potential PET-OMat, finite-difference Hessian to precondition DFT's relaxation (24 atoms): 11 s on 4 vCPUs (Intel Xeon).", "VASP, rVV10 relaxation (24 atoms, 24 k-points, 3 steps): 2.4 min on 32 vCPUs (Intel Xeon).", "VASP, rVV10 single point with band energies (24 atoms, 48 k-points, bands at 95 k-points): 2.6 min on 32 vCPUs (Intel Xeon).", "Together these used 4.1 vCPU-hours."]}}